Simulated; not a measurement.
{"material": "amorphous Si₈₂Al₁₈ oxynitride with 67% N", "family": "silicate glasses and oxynitrides", "design": {"base": "Si", "second": "Al", "second_percent": 18, "third": null, "third_percent": 0, "fourth": null, "fourth_percent": 0, "nitrogen": 67}, "nominal_atomic_percent": {"Al": 7.41, "N": 39.44, "O": 19.42, "Si": 33.73}, "method": "One cell of this glass, which learned potentials quenched from the melt and DFT then relaxed. One cell's values scatter about the glass's. Springs kept the hot anions from pairing. So fast a quench leaves more disorder than a real glass has, and the composition may really crystallise or unmix. VASP then calculated the cells in r²SCAN+rVV10 at one k-point, without spin. A learned potential proposes how the ions follow a strain or a field, and directions in which it slides are pinned. That can leave one cell's modulus a fifth too high. The moduli are Voigt's averages, an upper bound. Neighbours are counted within 1.32 times the cation's usual distance to its three nearest anions, and their means are over the cations. The mean bond length averages each kind of bond's median. The formation energy is from the elements' crystals and molecules, with no correction. The electrons' responses are plain r²SCAN's. The spectrum is of independent electrons on a finer mesh, with the empty bands raised by HSE06's shift. Tauc's line is fitted where α is 30,000 to 200,000 per cm, and no gap is given where it ends well below the cells' lowest transitions. The index is at 633 nm, from ε∞ in a finite field, with that spectrum's dispersion.", "check_against_measurements": {"summary": "Against measurements on dense films and bulk glasses of oxides and oxynitrides, this method's mean error, and its root-mean-square error in a change, were: density 1% low and 5% (45 cases); Young's modulus 18% low and 21% (29 cases); index 1% high and 3% (34 cases); dielectric constant κ 3% low and 37% (76 cases); Tauc gap 13% low and 23% (31 cases, and 1 with no value). Over amorphous materials of all sorts, they were 1% high and 2% for 50 bond lengths, and 1% high and 13% for 53 coordination numbers. No formation energy or thermal conductivity was compared.", "properties": {"density": {"bar": "met", "least_change_taken_as_resolved": "12%"}, "Young's modulus": {"bar": "missed, with an error in a change of 21% (23% among films), against a bar of 11% and 64% for predicting no change", "least_change_taken_as_resolved": "26%"}, "refractive index": {"bar": "missed, with an error in a change of 4.1% among films, against a bar of 3.5% and 19% for predicting no change", "least_change_taken_as_resolved": "7%"}, "dielectric constant κ": {"bar": "missed, with an error in a change of 37% (45% among films), against a bar of 15% and 90% for predicting no change", "least_change_taken_as_resolved": "45%"}, "Tauc gap": {"bar": "missed, with an error in a change of 23%, against a bar of 9% and 39% for predicting no change", "least_change_taken_as_resolved": "26%"}, "mean bond length": {"bar": "missed, with an error in a change of 2.7% among films, against a bar of 2% and 22% for predicting no change", "least_change_taken_as_resolved": "4%"}, "mean coordination number": {"bar": "missed, with an error in a change of 13% (15% among films), against a bar of 10% and 69% for predicting no change", "least_change_taken_as_resolved": "17%"}}}, "atoms_in_the_cell": {"Al": 8, "N": 40, "O": 20, "Si": 34}, "density_g_per_cm3": 2.921, "youngs_modulus_gpa": 206.632, "mean_coordination": 4.024, "mean_bond_length_angstrom": 1.742, "formation_energy_ev_per_atom": -1.702, "static_dielectric_constant": 7.515, "refractive_index": 1.879, "tauc_gap_ev": 4.983, "bulk_modulus_gpa": 135.468, "shear_modulus_gpa": 82.933, "electronic_dielectric_constant": 3.448, "hse06_gap_between_levels_at_gamma_ev": 4.021, "failures": [], "structure_from_the_learned_potential": {"cubic_cell_side_angstrom": 10.539, "positions_angstrom": {"Al": [[8.067, 4.852, 2.215], [4.996, 3.257, 5.634], [4.823, 6.22, 5.545], [6.306, 7.115, 1.161], [7.041, 4.096, 9.891], [1.65, 8.704, 9.809], [9.31, 7.671, 1.475], [0.798, 2.541, 9.557]], "N": [[9.457, 4.392, 3.259], [8.033, 10.399, 8.708], [8.907, 2.099, 7.111], [2.462, 7.581, 3.348], [1.878, 1.45, 0.338], [6.953, 8.706, 6.319], [1.702, 8.806, 5.773], [0.768, 5.434, 7.132], [0.327, 9.243, 8.492], [9.587, 1.938, 9.826], [8.055, 4.834, 8.535], [0.218, 6.505, 4.612], [9.75, 8.12, 6.146], [3.098, 5.114, 8.065], [5.252, 7.526, 4.386], [4.403, 0.753, 1.693], [8.427, 7.713, 8.464], [0.225, 2.59, 4.986], [0.481, 6.365, 1.845], [6.423, 9.105, 0.987], [9.066, 9.027, 0.226], [4.856, 6.249, 2.045], [8.172, 1.939, 4.296], [3.3, 9.628, 9.916], [10.132, 2.052, 2.115], [4.822, 1.895, 4.336], [2.973, 6.255, 5.608], [6.217, 10.028, 3.679], [6.559, 0.774, 6.277], [2.262, 1.903, 3.169], [2.685, 3.419, 5.742], [6.77, 3.531, 6.193], [10.253, 8.582, 2.948], [1.456, 6.851, 9.706], [5.687, 5.81, 7.12], [1.176, 2.33, 7.757], [8.388, 6.017, 6.236], [4.388, 2.544, 7.332], [5.272, 4.249, 9.466], [0.908, 4.383, 9.953]], "O": [[4.361, 1.605, 9.757], [4.133, 3.519, 2.258], [4.235, 8.812, 2.168], [6.566, 4.261, 2.65], [7.928, 6.648, 1.985], [4.628, 7.147, 9.296], [2.628, 0.573, 6.705], [10.479, 0.215, 6.252], [8.019, 7.978, 4.135], [5.607, 9.658, 8.5], [6.883, 2.321, 9.075], [4.39, 9.914, 5.416], [3.509, 8.591, 7.503], [1.613, 4.452, 3.505], [8.162, 3.64, 0.774], [9.455, 6.293, 10.494], [7.788, 0.945, 0.969], [4.857, 4.744, 4.491], [6.918, 6.169, 10.325], [1.338, 8.854, 0.981]], "Si": [[8.941, 2.128, 0.83], [6.549, 8.578, 4.59], [4.707, 5.613, 8.551], [10.099, 6.156, 6.221], [4.02, 1.994, 2.838], [3.121, 9.635, 6.331], [7.667, 2.122, 5.857], [1.226, 1.707, 1.847], [7.211, 4.914, 7.018], [7.689, 9.989, 0.333], [8.242, 6.282, 9.359], [0.374, 9.303, 6.772], [2.757, 2.166, 7.052], [8.406, 1.624, 8.653], [0.289, 5.333, 3.245], [1.728, 3.055, 4.369], [5.51, 0.481, 4.907], [4.334, 8.734, 8.906], [5.394, 9.932, 2.137], [9.501, 2.69, 3.765], [6.741, 10.04, 7.411], [9.273, 9.108, 9.084], [4.181, 7.472, 3.026], [3.465, 0.634, 0.151], [1.922, 7.326, 4.923], [10.514, 1.838, 6.565], [1.588, 5.457, 8.746], [0.523, 5.85, 0.189], [8.162, 7.641, 6.789], [1.199, 7.993, 2.289], [9.613, 7.986, 4.348], [5.122, 2.672, 8.83], [2.391, 4.99, 6.508], [5.072, 4.725, 2.822]]}}, "structure_relaxed_by_dft": {"cubic_cell_side_angstrom": 10.525, "positions_angstrom": {"Al": [[8.048, 4.853, 2.217], [4.981, 3.244, 5.618], [4.819, 6.203, 5.531], [6.281, 7.102, 1.149], [7.032, 4.1, 9.889], [1.642, 8.698, 9.795], [9.288, 7.661, 1.482], [0.798, 2.543, 9.548]], "N": [[9.441, 4.391, 3.26], [8.023, 10.385, 8.689], [8.897, 2.104, 7.105], [2.454, 7.579, 3.344], [1.873, 1.456, 0.337], [6.941, 8.697, 6.305], [1.701, 8.799, 5.761], [0.773, 5.416, 7.121], [0.334, 9.247, 8.478], [9.576, 1.931, 9.823], [8.045, 4.82, 8.517], [0.228, 6.501, 4.611], [9.735, 8.123, 6.136], [3.095, 5.112, 8.055], [5.244, 7.51, 4.376], [4.396, 0.752, 1.684], [8.424, 7.698, 8.448], [0.226, 2.606, 4.986], [0.474, 6.372, 1.851], [6.404, 9.081, 0.972], [9.06, 9.024, 0.231], [4.831, 6.234, 2.034], [8.165, 1.923, 4.291], [3.293, 9.621, 9.896], [10.112, 2.044, 2.119], [4.82, 1.89, 4.322], [2.972, 6.234, 5.59], [6.214, 10.009, 3.665], [6.549, 0.773, 6.267], [2.254, 1.877, 3.171], [2.702, 3.406, 5.725], [6.758, 3.524, 6.171], [10.236, 8.587, 2.953], [1.455, 6.848, 9.694], [5.679, 5.804, 7.11], [1.183, 2.337, 7.743], [8.379, 6.004, 6.222], [4.388, 2.547, 7.323], [5.264, 4.241, 9.458], [0.912, 4.378, 9.954]], "O": [[4.363, 1.596, 9.743], [4.102, 3.511, 2.249], [4.225, 8.804, 2.169], [6.547, 4.238, 2.62], [7.901, 6.643, 1.986], [4.622, 7.132, 9.299], [2.632, 0.56, 6.73], [10.467, 0.229, 6.229], [8.01, 7.948, 4.137], [5.608, 9.628, 8.494], [6.877, 2.317, 9.063], [4.388, 9.896, 5.406], [3.509, 8.568, 7.494], [1.611, 4.444, 3.491], [8.152, 3.635, 0.778], [9.442, 6.295, 10.485], [7.758, 0.944, 0.967], [4.855, 4.728, 4.478], [6.912, 6.15, 10.31], [1.332, 8.866, 0.982]], "Si": [[8.921, 2.122, 0.836], [6.541, 8.56, 4.576], [4.702, 5.602, 8.543], [10.086, 6.14, 6.215], [4.007, 1.984, 2.831], [3.121, 9.615, 6.322], [7.657, 2.118, 5.851], [1.217, 1.683, 1.851], [7.201, 4.903, 7.0], [7.677, 9.968, 0.339], [8.238, 6.268, 9.339], [0.377, 9.305, 6.76], [2.762, 2.16, 7.046], [8.398, 1.624, 8.644], [0.288, 5.333, 3.242], [1.732, 3.049, 4.358], [5.509, 0.48, 4.892], [4.326, 8.718, 8.9], [5.387, 9.917, 2.127], [9.488, 2.69, 3.766], [6.731, 10.027, 7.4], [9.264, 9.1, 9.071], [4.167, 7.458, 3.02], [3.453, 0.636, 0.148], [1.926, 7.316, 4.921], [10.501, 1.85, 6.557], [1.588, 5.45, 8.741], [0.526, 5.848, 0.197], [8.147, 7.63, 6.776], [1.194, 8.01, 2.292], [9.603, 7.992, 4.349], [5.122, 2.665, 8.82], [2.392, 4.974, 6.496], [5.056, 4.713, 2.804]]}}, "run_times": ["melt and quench on the learned potential PET-MAD-S 1.6, 6 runs (97 to 102 atoms): 3,140 to 3,469 s each on 4 vCPUs (Intel Xeon).", "r²SCAN+rVV10 relaxation in VASP, 6 runs (97 to 102 atoms): 178 to 287 s each on 16 vCPUs (AMD EPYC, Intel Xeon).", "r²SCAN response to a field in VASP, 4 runs (97 to 102 atoms): 365 to 774 s each on 16 vCPUs (AMD EPYC, Intel Xeon).", "r²SCAN+rVV10 force constants in VASP, 4 runs (97 to 102 atoms): 355 to 738 s each on 16 vCPUs (AMD EPYC, Intel Xeon).", "r²SCAN+rVV10 elastic constants in VASP, 6 runs (97 to 102 atoms): 526 to 906 s each on 16 vCPUs (AMD EPYC, Intel Xeon).", "HSE06 levels in VASP, 4 runs (97 to 102 atoms): 110 to 133 s each on 16 vCPUs (AMD EPYC).", "r²SCAN optical spectrum in VASP, 4 runs (97 to 102 atoms): 309 to 697 s each on 16 vCPUs (AMD EPYC, Intel Xeon)."]}